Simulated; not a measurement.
{"formula": "Ti6GaSn2", "space_group": "P-62m", "property": "a calculation that gave no result", "of": {"calculation": "the spins' linear response", "settings": {"transition": "Néel", "functional": "r2SCAN"}}, "method": {"name": "the spins' linear response, for the crystal as relaxed in r²SCAN", "program": "dft"}, "caution": "The crystal's structure or ground state is in some doubt; see the notes after the results.", "structure": {"cell": {"a": 7.272, "c": 3.578}, "sites": [["Ti", "3f", 0.3896, 0, 0], ["Ti", "3g", 0.7528, 0, 0.5], ["Ga", "1a", 0, 0, 0], ["Sn", "2d", "1/3", "2/3", 0.5]], "relaxed_in": "r²SCAN", "starting_structure": "a calculated one from the Alexandria database"}, "ground_state": {"method": "r²SCAN", "program": "dft", "energy_above_hull_meV_per_atom": 52, "magnetic_order": "antiferromagnetic"}, "notes_on_the_results": {"notes": ["The calculation in r²SCAN gave no ordering temperature. The response couldn't be completed, as happens where a moment dies on the finer mesh or the state is unstable, so there are no values.", "The remaining notes are on the crystal's structure and ground state.", "Only some starts reach its moments, and DFT often gives such a metal moments that the real one lacks, so this one's may not be real.", "In its magnetic order, a distortion strains the crystal by up to 0.3% and shifts atoms by up to 0.01 Å, which is averaged out in the structure that is given."]}, "run_times": {"this_calculation": ["r²SCAN single point (18 atoms, 48 k-points, spin-polarised, light settings): 50 s on 4 vCPUs (AMD EPYC).", "r²SCAN single point with exchange couplings, stopped by an error (18 atoms, 7×7×7 k-mesh, spin-polarised): 58 min on 16 vCPUs (AMD EPYC).", "Together these used 16 vCPU-hours."]}}